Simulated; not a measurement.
{"formula": "SrAg4Al6", "space_group": "P-6m2", "property": "electric field gradients and quadrupole couplings", "method": {"name": "r²SCAN", "program": "dft", "known_error": "In our tests on 74 crystals, 83 quadrupole couplings of various elements lay typically 10% from the measured ones, and within 25% four times in five, though small ones can be far off."}, "notes": ["The gradients are for atoms at rest. Vzz is the tensor's principal value of largest size. A coupling is the size of eQVzz/h, for the isotope's tabulated quadrupole moment Q (Stone, IAEA, INDC(NDS)-0833, 2021). A site's number counts its element's sites in the structure's order."], "caution": "Some of these results are doubtful; see the notes after them.", "values": {"sites": {"Sr": {"Vzz_1e21_V_per_m2": -3.07, "asymmetry": 0.0, "isotope": "87Sr", "quadrupole_coupling_size_MHz": 22.6, "highest_NQR_line_MHz": 3.77}, "Ag1": {"Vzz_1e21_V_per_m2": -1.61, "asymmetry": 0.0}, "Ag2": {"Vzz_1e21_V_per_m2": null}, "Al1": {"Vzz_1e21_V_per_m2": 0.48, "asymmetry": 0.8, "Vzz_axis": "at right angles to c", "isotope": "27Al", "quadrupole_coupling_size_MHz": 1.71, "highest_NQR_line_MHz": 0.467}, "Al2": {"Vzz_1e21_V_per_m2": -0.89, "asymmetry": 0.58, "Vzz_axis": "at right angles to c", "isotope": "27Al", "quadrupole_coupling_size_MHz": 3.17, "highest_NQR_line_MHz": 0.899}}}, "structure": {"cell": {"a": 7.466, "c": 4.277}, "sites": [["Sr", "1a", 0, 0, 0], ["Ag", "1c", "1/3", "2/3", 0], ["Ag", "3k", 0.7972, 0.2028, 0.5], ["Al", "3j", 0.5369, 0.4631, 0], ["Al", "3k", 0.2054, 0.7946, 0.5]], "relaxed_in": "r²SCAN", "starting_structure": "a calculated one from the Alexandria database"}, "ground_state": {"method": "r²SCAN", "program": "dft", "energy_above_hull_meV_per_atom": 17, "magnetic_order": "none"}, "notes_on_the_results": {"notes": ["In 10²¹ V/m², Vzz comes out as +1.11 (asymmetry 0.43) at Ag2. That isn't given as a value, since it changes much with the k-points.", "At Al1, a coarser mesh of k-points changes the gradient by 9%.", "By Löwdin's projections, Al1's p orbital along the axis of Vzz holds 0.78 electrons, and the two across it 0.81 each on average; Al2's p orbital along the axis of Vzz holds 0.80 electrons, and the two across it 0.74 each on average. These counts move charge from anions to cations, so they compare only between sites with like neighbours, and to about 0.03 electron. In our tests an imbalance of under 0.2 electron followed the gradient poorly.", "At Sr and Ag1, a coarser mesh of k-points may change the gradient by up to a quarter, or by 0.04 × 10²¹ V/m² where it is small.", "Where the asymmetry is near 1, Vzz's sign and axis say little."]}, "run_times": {"this_property": ["r²SCAN single point with electric field gradients (11 atoms, 1,215 k-points): 12 s on 16 vCPUs (AMD EPYC).", "r²SCAN single point with electric field gradients (11 atoms, 588 k-points): 26 s on 4 vCPUs (AMD EPYC).", "r²SCAN single point (11 atoms, 588 k-points): 27 s on 4 vCPUs (AMD EPYC).", "Together these used 6.7 vCPU-minutes."]}}